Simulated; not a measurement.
{"formula": "La4SnS3", "space_group": "I4/mmm", "property": "orbital make-up of the electronic states", "method": {"name": "r²SCAN+rVV10, with Löwdin's projections of the states", "program": "our DFT code", "known_error": "In our tests on 61 crystals, our DFT code and VASP agreed within 0.05 eV on a centre and 1 point on a share nine times in ten, but another choice of orbitals often changes a share by 10 to 60% of itself, and typically moves a centre by 0.1 eV, or by 0.3 for an early metal's d and 0.7 for a metal's p."}, "notes": ["Our DFT code projects the states on free atoms' orbitals, made orthogonal by Löwdin's method, and our own script averages over energy, so counts and shares are approximate.", "A shell's centre is the mean energy of the middle 80% of its filled states, over all its element's atoms, and its marks are the means around their 10% and 90% points. Its count includes its share of the bonds, so a formally empty shell has one too.", "Energies are from the Fermi level, and states are counted down to −12 eV, or −17 for La 5d, Sn 5s, Sn 5p and S 3p. A shell may have gaps between its marks, so its centre is a mean and needn't be a level. Weight in a distant band can pull a mark far out, and the centre too.", "Densities of states are of both spins, and are converged to about 5%, except beside narrow peaks and in dips. Those at the Fermi level are averaged over about 0.1 eV, so beside a steep edge they take in its tail.", "The rest of the states lies in shells that aren't named, such as most elements' outer s, or in no orbital, as between the atoms. Most metals' empty p shells aren't projected on, so their neighbours' counts and shares take in part of that weight.", "The d shell of La is wide enough to take in part of the neighbours' states, so its weight in the filled states and at the Fermi level can be too high.", "The f shell of La is empty in the free atom, so its count is mixed in from other states, and its weight in the filled states and at the Fermi level depends much on the projection.", "These states are calculated without spin–orbit coupling, which would split Sn 5p."], "values": {"filled_shells": {"La 5d": {"electrons_per_atom": 2.0, "centre_eV": null, "lower_mark_eV": null, "upper_mark_eV": -0.4}, "La 4f": {"electrons_per_atom": 0.2, "centre_eV": -2.26, "lower_mark_eV": -4.7, "upper_mark_eV": -0.2}, "Sn 5s": {"electrons_per_atom": 1.3, "centre_eV": -7.17, "lower_mark_eV": -7.6, "upper_mark_eV": -5.9}, "Sn 5p": {"electrons_per_atom": 2.8, "centre_eV": -1.7, "lower_mark_eV": -2.7, "upper_mark_eV": -0.9}, "S 3p": {"electrons_per_atom": 4.6, "centre_eV": -4.37, "lower_mark_eV": -5.0, "upper_mark_eV": -3.8}}, "states_at_the_fermi_level_per_eV_per_atom": 0.39, "mean_states_per_eV_per_atom_in_ranges_from_the_fermi_level": {"−1.5 to 0 eV": 0.34, "−0.3 to 0 eV": 0.37, "0 to 0.3 eV": 0.5, "0 to 1.5 eV": 0.91}, "shares_at_the_fermi_level_percent": {"La 5d": 67, "La 4f": 15, "Sn 5p": 8, "S 3p": 4, "the rest": 5}, "states_at_the_fermi_level_per_eV_per_atom_of_its_element": {"La 5d": 0.53, "La 4f": 0.12, "Sn 5s": 0.005, "Sn 5p": 0.27, "S 3p": 0.043}}, "structure": {"cell": {"a": 6.075, "c": 12.11}, "sites": [["La", "4c", 0, 0.5, 0], ["La", "4e", 0, 0, 0.2589], ["Sn", "2a", 0, 0, 0], ["S", "2b", 0, 0, 0.5], ["S", "4d", 0, 0.5, 0.25]], "relaxed_in": "r²SCAN+rVV10", "starting_structure": "a calculated one from the Alexandria database"}, "ground_state": {"method": "r²SCAN+rVV10", "program": "our DFT code", "energy_above_hull_meV_per_atom": 50, "magnetic_order": "none"}, "notes_on_the_results": {"notes": ["Part of La 5d lies far down, among the s bands, which pull its lower mark down to −8.4 eV, and can pull its centre too, which comes out at −3.04 eV, so neither is given as a value.", "Within 1.5 eV of the Fermi level the density of states, per eV and atom and averaged over about 0.1 eV, is highest (3.16) at the upper end of that range. Within 1.5 eV of the Fermi level it is lowest (0.15) at −0.95 eV."]}, "run_times": {"this_property": ["Our DFT code, r²SCAN+rVV10 single point with density of states (8 atoms, 7×7×7 k-mesh, 12×12×12 k-mesh for the density of states): 26 s on 16 vCPUs (AMD EPYC)."]}}